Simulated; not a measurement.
{"formula": "BaSnP2", "space_group": "C2/c", "property": "orbital make-up of the electronic states", "method": {"name": "r²SCAN+rVV10, with Löwdin's projections of the states", "program": "our DFT code", "known_error": "In our tests on 61 crystals, our DFT code and VASP agreed within 0.05 eV on a centre and 1 point on a share nine times in ten, but another choice of orbitals often changes a share by 10 to 60% of itself, and typically moves a centre by 0.1 eV, or by 0.3 for an early metal's d and 0.7 for a metal's p."}, "notes": ["Our DFT code projects the states on free atoms' orbitals, made orthogonal by Löwdin's method, and our own script averages over energy, so counts and shares are approximate.", "A shell's centre is the mean energy of the middle 80% of its filled states, over all its element's atoms, and its marks are the means around their 10% and 90% points. Its count includes its share of the bonds, so a formally empty shell has one too.", "Energies are from the valence-band top, and states are counted down to −17 eV. A shell may have gaps between its marks, so its centre is a mean and needn't be a level. Weight in a distant band can pull a mark far out, and the centre too.", "The shares of the highest filled and the lowest empty state are means over any states that are degenerate with them. Those within 0.3 eV can differ, since a flatter band nearby can outweigh that state.", "The rest of the states lies in shells that aren't named, such as most elements' outer s, or in no orbital, as between the atoms. Most metals' empty p shells aren't projected on, so their neighbours' counts and shares take in part of that weight.", "The empty d shell of Ba is projected on for the shares, and not for the counts.", "The d shell of Ba is wide enough to take in part of the neighbours' states, so its weight in the filled states can be too high.", "These states are calculated without spin–orbit coupling, which would split Ba 5p and Sn 5p.", "The remaining notes are on the crystal's structure and ground state.", "The gap in r²SCAN+rVV10 is typically 20 to 30% too narrow, by our tests."], "values": {"filled_shells": {"Ba 5p": {"electrons_per_atom": 6.0, "centre_eV": -13.12, "lower_mark_eV": -13.5, "upper_mark_eV": -12.3}, "Sn 5s": {"electrons_per_atom": 1.2, "centre_eV": -8.11, "lower_mark_eV": -11.4, "upper_mark_eV": -4.8}, "Sn 5p": {"electrons_per_atom": 2.3, "centre_eV": null, "lower_mark_eV": null, "upper_mark_eV": -1.7}, "P 3p": {"electrons_per_atom": 4.2, "centre_eV": -1.88, "lower_mark_eV": -5.1, "upper_mark_eV": -0.5}}, "shares_within_0.3_eV_of_the_valence_band_top_percent": {"P 3p": 90, "Ba 5d": 6, "Sn 5p": 1, "the rest": 4}, "shares_within_0.3_eV_of_the_conduction_band_bottom_percent": {"Ba 5d": 52, "P 3p": 16, "Sn 5p": 12, "Sn 5s": 7, "the rest": 12}, "shares_of_the_highest_filled_state_percent": {"P 3p": 92, "Ba 5d": 4, "Sn 5p": 1, "the rest": 3}, "shares_of_the_lowest_empty_state_percent": {"Ba 5d": 58, "Sn 5p": 16, "P 3p": 13, "Sn 5s": 1, "the rest": 11}}, "structure": {"cell": {"a": 11.195, "b": 11.154, "c": 15.072, "beta": 100.62}, "sites": [["Ba", "8f", 0.0204, 0.1735, 0.3908], ["Ba", "8f", 0.2053, 0.4523, 0.1196], ["Sn", "8f", 0.1019, 0.1866, 0.6552], ["Sn", "8f", 0.1454, 0.4364, 0.8418], ["P", "4e", 0, 0.4152, 0.25], ["P", "4e", 0, 0.9491, 0.25], ["P", "8f", 0.0291, 0.3324, 0.9461], ["P", "8f", 0.1875, 0.0434, 0.5538], ["P", "8f", 0.2344, 0.1943, 0.2478]], "relaxed_in": "r²SCAN+rVV10", "starting_structure": "a calculated one from the Alexandria database"}, "ground_state": {"method": "r²SCAN+rVV10", "program": "our DFT code", "energy_above_hull_meV_per_atom": 21, "magnetic_order": "none"}, "notes_on_the_results": {"notes": ["Part of Sn 5p lies far down, among the s bands, which pull its lower mark down to −10.1 eV, and can pull its centre too, which comes out at −4.56 eV, so neither is given as a value.", "The highest energy at which Ba 5p holds most of the states is −12.75 eV, and the next band begins 0.85 eV above that."]}, "run_times": {"this_property": ["Our DFT code, r²SCAN+rVV10 single point with density of states, 2 runs (32 atoms, 48 k-points, 196-point k-mesh for the density of states): 2.8 min each on 16 vCPUs (Intel Xeon).", "Of these, the runs added for the analysis of the shells (methods run: r²SCAN+rVV10) used 44 vCPU-minutes.", "Of these, the runs added for the analysis of the band edges (methods run: r²SCAN+rVV10) used 45 vCPU-minutes.", "A calculation may also rest on runs that weren't added for it."]}}